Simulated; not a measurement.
{"formula": "LaRhS3", "space_group": "Pnma", "property": "electronic permittivity and Born charges", "method": {"name": "HSE06 perturbation theory, with the ions held, on the structure from r²SCAN", "program": "dft", "known_error": "In our tests of HSE06 on 19 crystals without moments, the electronic permittivity was typically 2% from the measured one, and at worst 35% too low."}, "notes": ["The structure's stability wasn't tested in HSE06."], "caution": "Some of these results are doubtful; see the notes after them.", "structure": {"cell": {"a": 7.827, "b": 3.829, "c": 13.073}, "sites": [["La", "4c", 0.0987, 0.25, 0.1708], ["Rh", "4c", 0.3307, 0.25, 0.9498], ["S", "4c", -0.002, 0.25, 0.4006], ["S", "4c", 0.1849, 0.25, 0.7879], ["S", "4c", 0.3395, 0.25, 0.5013]], "relaxed_in": "r²SCAN", "starting_structure": "a calculated one from the Alexandria database"}, "values": {"electronic_permittivity": null, "refractive_index": null, "principal_refractive_indices": null, "birefringence": null, "reflectance_below_the_gap": null, "electronic_polarisability_Å3_per_formula_unit": null, "electronic_permittivity_tensor": null, "born_charges_e": null}, "ground_state": {"method": "r²SCAN", "program": "dft", "energy_above_hull_meV_per_atom": 8, "magnetic_order": "none"}, "notes_on_the_results": {"notes": ["Those differ slightly, which adds to the error of any difference between the runs, and can by itself fail a check.", "The numbers that follow are only as calculated, and are too unsure to count as results. The response to a field didn't converge with the k-points of our usual mesh, and no finer one was run.", "Electronic permittivity ε∞, with the ions held: 9.51 along a, 12.40 along b and 8.89 along c, with a mean of 10.27. Well below the gap and above the vibrations, the mean gives a refractive index of 3.204, and the birefringence is 0.539.", "Born charges in e, as means over directions: La +4.49 (principal values +3.78, +4.57 and +5.10), Rh +1.32 (principal values −0.34, +1.13 and +3.17), S1 −1.54 (principal values −1.87, −1.69 and −1.06), S2 −2.27 (principal values −2.66, −2.23 and −1.92), S3 −1.99 (principal values −3.35, −1.84 and −0.79).", "Where the gap without exact exchange is narrow or closed, as it is here, HSE06's electronic permittivity can be far off.", "The remaining notes are on the crystal's structure and ground state.", "At its size, the gap in r²SCAN is typically 20 to 40% too narrow, by our tests, and can be under half the real one."]}, "run_times": {"this_property": ["HSE06 single point (20 atoms, 24 k-points): 57 s on 16 vCPUs (Intel Xeon).", "HSE06 DFPT permittivity and Born charges with their ground state (20 atoms, 24 k-points): 15 min on 32 vCPUs (AMD EPYC).", "r²SCAN DFPT permittivity and Born charges with their ground state (20 atoms, 24 k-points): 87 s on 16 vCPUs (AMD EPYC).", "r²SCAN DFPT permittivity and Born charges with their ground state (20 atoms, 60 k-points, further k-points of its own for the field's response): 58 s on 16 vCPUs (AMD EPYC).", "Together these used 9.1 vCPU-hours."]}}